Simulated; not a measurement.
{"material": "I4/mmm TiAl₃(001) on P6₃/mmc PtSb(10-10)", "family": "joints between two conductors", "design": {"substrate": "PtSb", "film": "TiAl3", "fit": 1}, "method": "One abrupt interface between two stoichiometric slabs in vacuum, at 0 K, with the film strained to the substrate. Each crystal was relaxed beforehand in r²SCAN+rVV10 in VASP. The learned potential PET-MAD ranked its faces and endings, and with D3 chose the arrangement, and but for a ferromagnet set the film's thinning and inner displacements and each slab's far face, which DFT holds as they are. r²SCAN+rVV10 in our DFT code (PAW, 480 eV, dipole correction) relaxed up to 6 Å on each side of the interface, and the same atoms of each slab alone, for up to three pairs of endings. The values are those of the pair with the highest work of separation less what its two cuts cost in the potential.", "check_against_measurements": {"summary": "The works were compared with published values for 30 pairs. The 6 pairs of solid elements, whose values rest on estimated surface energies, were 0.27 J/m² off (root mean square), but the 24 of a metal on a carbide, nitride or boride, mostly measured as liquid drops and then raised by 28% (the median by which the solid metals' calculated surface energies exceed their liquids' measured surface tensions), were 1.3 J/m² too high on average, and their differences hardly beat predicting none (1.15 against 1.26 J/m²). The work functions of 41 faces, nearly all of elements, were 0.31 eV off, and 0.11 eV too low on average. Works between other compounds, and the distance, are unchecked. About a fifth of the library was added after this comparison: most of its magnets, ordered alloys and semimetals, every crystal of over 24 atoms, and those with Pr, Nd or a noble gas.", "properties": {"work of separation": {"bar": "missed, with an error in a change of 1.18 J/m², against a bar of 0.45 and 1.44 for predicting no change", "least_change_taken_as_resolved": "1.45 J/m²"}, "contact potential": {"bar": "missed, with an error in a change of 0.41 eV, against a bar of 0.30 and 0.82 for predicting no change", "least_change_taken_as_resolved": "0.45 eV"}}}, "known_limit": "Where a line on other endings gives only their values, their warnings weren't printed. Such an ending may have a field, charge in its bands, next to no gap or rearranged atoms, as about half of those in a test of junctions did.", "warnings": ["Nothing tests whether the two crystals would react, or whether this interface could be grown. Other faces, endings or oxygen contents can give very different values."], "caution": "Some of these results are doubtful; see the notes after them.", "substrate": {"formula": "PtSb", "space_group": "P6_3/mmc", "lattice_lengths_A": [4.16, 4.16, 5.52], "face": "(10-10)", "cells_in_the_ending": 1, "outer_planes_before_relaxing": "Sb, Pt₂ at 1.2 Å, Sb at 2.4 Å", "bare_work_function_eV": 4.63}, "film": {"formula": "TiAl3", "space_group": "I4/mmm", "lattice_lengths_A": [3.816, 3.816, 8.548], "face": "(001)", "cells_in_the_ending": 1, "outer_planes_before_relaxing": "TiAl, Al₂ at 2.1 Å", "bare_work_function_eV": 4.27}, "fit": "6 cells of TiAl₃(001) on 4 of PtSb(10-10), with [110] along [0001], in 91.9 Å² and 136 atoms; the film is strained by +2.8% and +2.3% in the plane and −1.1% along its normal", "values": {"work_of_separation_J_per_m2": 2.59, "shortest_distance_across_A": 2.45, "contact_potential_eV": -0.36}, "standard_errors": {}, "definitions": {"work_of_separation_J_per_m2": "The energy to part the interface into two relaxed slabs, with the film still strained.", "shortest_distance_across_A": "The shortest distance between an atom of the substrate and one of the film.", "contact_potential_eV": "The film's work function less the substrate's, on the bare faces that join."}, "search": ["the learned potential PET-MAD, with D3's dispersion, relaxed 32 placings of 2 pairs of endings, and has a work of separation of 2.65 J/m² for this one", "PtSb ends, before relaxing and in one cell of its face, in Sb, Pt₂ at 1.2 Å, Sb at 2.4 Å", "TiAl₃ ends, before relaxing and in one cell of its face, in TiAl, Al₂ at 2.1 Å"], "other_endings": ["in the same DFT with TiAl₃ ending in Al₂, TiAl at 2.1 Å, which ranks 0.39 J/m² behind: contact potential −0.34 eV and work of separation 2.22 J/m²"], "bonding": "shortest distance across 2.45 Å (Al–Pt, the film's atom first); contacts within 1.17 times their covalent radii and 0.7 Å of both atoms' shortest: Al–Pt 9.8 per nm² at 2.45–2.70 Å, Ti–Pt 13.1 per nm² at 2.53–3.11 Å, Ti–Sb 8.7 per nm² at 2.67–3.38 Å, Al–Sb 5.4 per nm² at 2.83–2.98 Å", "structure": {"cell_A": [[0.0, 5.52, 0.0], [-16.64, 0.0, 0.0], [0.0, 0.0, 38.4]], "symbols": "Sb Pt Pt Sb Sb Pt Pt Sb Sb Pt Pt Sb Sb Pt Pt Sb Sb Pt Pt Sb Sb Pt Pt Sb Sb Pt Pt Sb Sb Pt Pt Sb Sb Pt Pt Sb Sb Pt Pt Sb Sb Pt Pt Sb Sb Pt Pt Sb Sb Pt Pt Sb Sb Pt Pt Sb Sb Pt Pt Sb Sb Pt Pt Sb Al Al Ti Al Al Al Ti Al Al Al Ti Al Al Al Ti Al Al Al Ti Al Al Al Ti Al Al Al Ti Al Al Al Ti Al Al Al Ti Al Al Al Ti Al Al Al Ti Al Al Al Ti Al Al Al Ti Al Al Al Ti Al Al Al Ti Al Al Al Ti Al Al Al Ti Al Al Al Ti Al", "substrate_atoms": 64, "positions_from_the_learned_potential_A": [[-12.48, 1.38, 6.55], [-10.41, 0.01, 7.76], [-10.4, 2.75, 7.76], [-8.32, 4.14, 8.8], [-10.4, 1.38, 10.09], [-8.32, 5.52, 11.25], [-8.32, 2.76, 11.25], [-10.4, 4.14, 12.44], [-12.48, 1.38, 13.64], [-10.41, 0.03, 14.69], [-10.34, 2.79, 14.86], [-8.28, 4.24, 15.89], [-10.4, 1.39, 17.13], [-12.48, 5.48, 18.0], [-12.8, 1.65, 20.02], [-10.42, 4.19, 19.19], [-8.32, 1.38, 6.55], [-6.25, 0.01, 7.76], [-6.24, 2.75, 7.76], [-4.16, 4.14, 8.8], [-6.24, 1.38, 10.09], [-4.16, 5.52, 11.25], [-4.16, 2.76, 11.25], [-6.24, 4.14, 12.44], [-8.32, 1.38, 13.64], [-6.18, 0.02, 14.8], [-6.17, 2.78, 15.0], [-4.15, 4.21, 16.27], [-6.19, 1.34, 17.34], [-8.34, 5.51, 18.18], [-9.96, 1.56, 19.79], [-6.77, 3.68, 19.1], [-4.16, 1.38, 6.55], [-2.09, 0.01, 7.76], [-2.08, 2.75, 7.76], [-0.0, 4.14, 8.8], [-2.08, 1.38, 10.09], [-0.0, 5.52, 11.25], [-0.0, 2.76, 11.25], [-2.08, 4.14, 12.44], [-4.16, 1.38, 13.64], [-2.12, 0.09, 15.04], [-2.17, 2.84, 14.82], [-0.03, 4.13, 15.93], [-2.17, 1.6, 17.36], [-4.14, 4.25, 19.25], [-4.18, 1.48, 19.3], [-1.37, 4.84, 19.17], [-16.64, 1.38, 6.55], [-14.57, 0.01, 7.76], [-14.56, 2.75, 7.76], [-12.48, 4.14, 8.8], [-14.56, 1.38, 10.09], [-12.48, 5.52, 11.25], [-12.48, 2.76, 11.25], [-14.56, 4.14, 12.44], [-16.64, 1.38, 13.64], [-14.62, 5.48, 14.74], [-14.55, 2.73, 14.81], [-12.48, 4.12, 15.83], [-14.65, 1.26, 17.11], [-15.6, 0.87, 19.69], [-16.59, 2.88, 18.24], [-14.34, 3.95, 19.27], [-9.81, 1.48, 31.85], [-12.59, 1.47, 31.85], [-11.2, 2.85, 29.86], [-11.2, 0.09, 29.79], [-12.59, 1.48, 27.73], [-9.81, 1.47, 27.73], [-11.18, 0.1, 25.67], [-11.18, 2.86, 25.67], [-9.79, 1.48, 23.57], [-12.55, 1.48, 23.67], [-11.22, 3.0, 21.57], [-11.22, 0.2, 21.56], [-15.36, 1.48, 31.85], [-1.49, 1.47, 31.85], [-0.11, 2.85, 29.86], [-0.11, 0.09, 29.79], [-1.5, 1.48, 27.73], [-15.36, 1.47, 27.73], [-0.13, 0.1, 25.65], [-0.14, 2.86, 25.65], [-15.39, 1.48, 23.63], [-1.54, 1.52, 23.49], [-0.09, 2.88, 21.3], [-0.15, 0.14, 21.69], [-12.59, 4.24, 31.85], [-15.36, 4.23, 31.85], [-13.97, 0.09, 29.86], [-13.98, 2.85, 29.79], [-15.36, 4.24, 27.73], [-12.59, 4.23, 27.73], [-13.99, 2.86, 25.67], [-13.98, 0.1, 25.69], [-12.57, 4.27, 23.64], [-15.42, 4.24, 23.61], [-14.0, 0.05, 21.6], [-14.0, 2.85, 21.82], [-4.27, 1.48, 31.85], [-7.04, 1.47, 31.85], [-5.65, 2.85, 29.86], [-5.66, 0.09, 29.79], [-7.04, 1.48, 27.73], [-4.27, 1.47, 27.73], [-5.65, 0.09, 25.6], [-5.65, 2.85, 25.57], [-4.27, 1.47, 23.45], [-7.02, 1.41, 23.44], [-5.62, 2.84, 21.35], [-5.58, 0.11, 21.06], [-1.49, 4.24, 31.85], [-4.27, 4.23, 31.85], [-2.88, 0.09, 29.86], [-2.88, 2.85, 29.79], [-4.27, 4.24, 27.73], [-1.49, 4.23, 27.73], [-2.89, 2.85, 25.61], [-2.9, 0.09, 25.59], [-1.55, 4.21, 23.5], [-4.27, 4.23, 23.44], [-2.87, 0.09, 21.36], [-2.88, 2.83, 21.09], [-7.04, 4.24, 31.85], [-9.81, 4.23, 31.85], [-8.43, 0.09, 29.86], [-8.43, 2.85, 29.79], [-9.82, 4.24, 27.73], [-7.04, 4.23, 27.73], [-8.41, 2.85, 25.63], [-8.4, 0.09, 25.61], [-7.0, 4.21, 23.46], [-9.75, 4.24, 23.53], [-8.39, 5.45, 21.27], [-8.39, 2.69, 21.41]], "relaxed_positions_A": [[-12.48, 1.38, 6.55], [-10.41, 0.01, 7.76], [-10.4, 2.75, 7.76], [-8.32, 4.14, 8.8], [-10.4, 1.38, 10.09], [-8.32, 5.52, 11.25], [-8.32, 2.76, 11.25], [-10.4, 4.14, 12.44], [-12.48, 1.38, 13.64], [-10.44, 0.02, 14.68], [-10.33, 2.78, 14.88], [-8.28, 4.23, 15.89], [-10.38, 1.4, 17.15], [-12.49, 5.53, 18.0], [-12.84, 1.63, 20.08], [-10.41, 4.24, 19.21], [-8.32, 1.38, 6.55], [-6.25, 0.01, 7.76], [-6.24, 2.75, 7.76], [-4.16, 4.14, 8.8], [-6.24, 1.38, 10.09], [-4.16, 5.52, 11.25], [-4.16, 2.76, 11.25], [-6.24, 4.14, 12.44], [-8.32, 1.38, 13.64], [-6.19, 0.0, 14.77], [-6.15, 2.76, 15.05], [-4.15, 4.23, 16.33], [-6.13, 1.32, 17.34], [-8.33, 5.53, 18.17], [-9.97, 1.58, 19.82], [-6.78, 3.75, 19.2], [-4.16, 1.38, 6.55], [-2.09, 0.01, 7.76], [-2.08, 2.75, 7.76], [-0.0, 4.14, 8.8], [-2.08, 1.38, 10.09], [-0.0, 5.52, 11.25], [0.0, 2.76, 11.25], [-2.08, 4.14, 12.44], [-4.16, 1.38, 13.64], [-2.11, 0.13, 15.1], [-2.19, 2.89, 14.81], [-0.02, 4.17, 15.95], [-2.17, 1.65, 17.36], [-4.11, 4.24, 19.35], [-4.14, 1.47, 19.39], [-1.35, 4.77, 19.25], [-16.64, 1.38, 6.55], [-14.57, 0.01, 7.76], [-14.56, 2.75, 7.76], [-12.48, 4.14, 8.8], [-14.56, 1.38, 10.09], [-12.48, 5.52, 11.25], [-12.48, 2.76, 11.25], [-14.56, 4.14, 12.44], [-16.64, 1.38, 13.64], [-14.6, 5.48, 14.75], [-14.56, 2.73, 14.79], [-12.48, 4.09, 15.87], [-14.68, 1.27, 17.1], [-15.63, 0.8, 19.71], [-16.53, 2.87, 18.25], [-14.27, 3.92, 19.29], [-9.83, 1.48, 31.92], [-12.6, 1.47, 31.92], [-11.21, 2.85, 29.93], [-11.21, 0.09, 29.85], [-12.6, 1.47, 27.8], [-9.83, 1.47, 27.8], [-11.19, 0.1, 25.72], [-11.19, 2.86, 25.71], [-9.8, 1.5, 23.62], [-12.56, 1.47, 23.72], [-11.24, 3.03, 21.59], [-11.21, 0.24, 21.6], [-15.37, 1.48, 31.92], [-1.51, 1.47, 31.92], [-0.12, 2.85, 29.93], [-0.12, 0.09, 29.85], [-1.51, 1.47, 27.8], [-15.37, 1.47, 27.8], [-0.15, 0.09, 25.7], [-0.15, 2.85, 25.71], [-15.4, 1.46, 23.7], [-1.55, 1.5, 23.56], [-0.11, 2.84, 21.3], [-0.14, 0.11, 21.76], [-12.6, 4.24, 31.92], [-15.37, 4.23, 31.92], [-13.99, 0.09, 29.93], [-13.99, 2.85, 29.85], [-15.37, 4.23, 27.8], [-12.6, 4.23, 27.8], [-14.0, 2.85, 25.73], [-13.99, 0.09, 25.73], [-12.58, 4.27, 23.67], [-15.44, 4.23, 23.69], [-14.03, 0.02, 21.62], [-14.03, 2.82, 21.89], [-4.28, 1.48, 31.92], [-7.05, 1.47, 31.92], [-5.67, 2.85, 29.93], [-5.67, 0.09, 29.85], [-7.05, 1.47, 27.8], [-4.28, 1.47, 27.8], [-5.66, 0.09, 25.66], [-5.66, 2.85, 25.63], [-4.28, 1.47, 23.51], [-7.03, 1.43, 23.5], [-5.63, 2.83, 21.42], [-5.57, 0.11, 21.15], [-1.51, 4.24, 31.92], [-4.28, 4.23, 31.92], [-2.89, 0.09, 29.93], [-2.89, 2.85, 29.85], [-4.28, 4.23, 27.8], [-1.51, 4.23, 27.8], [-2.9, 2.85, 25.67], [-2.92, 0.09, 25.65], [-1.56, 4.19, 23.57], [-4.28, 4.23, 23.51], [-2.88, 0.09, 21.41], [-2.9, 2.82, 21.22], [-7.05, 4.24, 31.92], [-9.83, 4.23, 31.92], [-8.44, 0.09, 29.93], [-8.44, 2.85, 29.85], [-9.83, 4.23, 27.8], [-7.05, 4.23, 27.8], [-8.42, 2.85, 25.68], [-8.41, 0.09, 25.66], [-7.02, 4.22, 23.51], [-9.76, 4.26, 23.58], [-8.38, 5.5, 21.28], [-8.42, 2.73, 21.47]], "largest_force_eV_per_A": 0.03}, "notes_on_the_results": {"warnings": ["The interface has rearranged, moving an atom of Pt in PtSb by 2.4 Å. The work includes that, and another search could end elsewhere."]}, "run_times": ["structure search with the learned potential PET-MAD and D3 (136 atoms): 305 s on 16 vCPUs (AMD EPYC).", "r²SCAN+rVV10 relaxation of a slab in our DFT code, 5 runs (64 to 136 atoms): 52 to 608 s each on 16 vCPUs (AMD EPYC, Intel Xeon).", "r²SCAN+rVV10 single point of a slab in our DFT code, 5 runs (64 to 136 atoms): 28 to 475 s each on 16 vCPUs (AMD EPYC, Intel Xeon)."]}